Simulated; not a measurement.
{"formula": "Mg3Cd", "space_group": "P6_3/mmc", "property": "relaxed structure and ground state", "method": {"name": "PBE+D3", "program": "dft", "in_general": "The crystal is relaxed with density functional theory in a plane-wave PAW code, using PBE+D3, with spin. That is PBE, a GGA functional, with the D3(BJ) correction for dispersion forces. DFT starts from a learned potential's guess (PET-MAD or PET-OMat) where that lies near the starting structure, and from the starting structure too where the guess goes far. A few collinear magnetic orders are tried wherever a moment survives, and the relaxation keeps the starting symmetry unless such an order lowers it. All this is at 0 K, for perfectly ordered crystals, without zero-point energy, spin–orbit coupling or a Hubbard U."}, "values": {"volume_Å3_per_atom": 20.65, "density_g_per_cm3": 3.73, "formation_energy_eV_per_atom": -0.083, "band_gap_eV": 0.0, "magnetic_order": "none"}, "structure": {"cell": {"a": 6.216, "c": 4.938}, "sites": [["Mg", "6h", 0.832, 0.664, 0.25], ["Cd", "2c", "1/3", "2/3", 0.25]], "relaxed_in": "PBE+D3", "starting_structure": "a calculated one from the Materials Project", "before_relaxation": {"space_group": "P6_3/mmc", "cell": {"a": 6.3, "c": 4.947}, "sites": [["Mg", "6h", 0.8325, 0.665, 0.25], ["Cd", "2c", "1/3", "2/3", 0.25]]}}, "notes_on_the_results": {"notes": ["Relaxed Mg₃Cd: space group P6_3/mmc, 8 atoms in the primitive cell, 20.65 Å³ per atom, 3.73 g/cm³", "Neighbours: Mg has 4 Cd (2 at 3.04 and 2 at 3.11 Å) and 8 Mg (4 at 3.06, 2 at 3.08 and 2 at 3.13 Å) [anticuboctahedron]. Cd has 12 Mg (6 at 3.04 and 6 at 3.11 Å) [anticuboctahedron].", "Formation energy: −0.083 eV per atom, from hcp Mg (space group P6_3/mmc) and hcp Cd (space group P6_3/mmc).", "Magnetism: no moments survive from a start with parallel spins.", "Band gap (PBE+D3): none, so it is a metal. The density of states at the Fermi level, averaged over about 0.1 eV, is 0.31 per eV per atom."]}, "run_times": {"this_calculation": ["PBE+D3 single point, 4 runs (8 atoms): from 5 s (252 k-points, light settings) to 7 s (252 k-points, spin-polarised, light settings) on 4 vCPUs (AMD EPYC), summing to 25 s.", "PBE+D3 relaxation (8 atoms, 288 k-points, 6 steps): 12 s on 4 vCPUs (AMD EPYC).", "PBE+D3 single point with band energies (8 atoms, 392 k-points, bands at 136 k-points): 11 s on 4 vCPUs (AMD EPYC).", "s-dftd3, D3 dispersion energies at several volumes (8 atoms): 1 s on 4 vCPUs (AMD EPYC).", "Together these used 3.3 vCPU-minutes."]}}